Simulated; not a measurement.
{"material": "amorphous SiO₂/largely crystalline HfO₂ with an oxide layer of 50% Li and 50% P", "family": "dipole layers between amorphous silica and largely crystalline hafnia", "design": {"dopant": "Li", "codopant": "P", "share": 50}, "added_cations_1e14_per_cm2": {"Li": 3.63, "P": 3.63}, "method": "Learned potentials made this structure. NEP89 quenched the two films, and PET-MAD relaxed them, and then, with every mass set to 25 u, melted the middle of the stack at 5000 K, held it at 3200 K for 4.5 ps, cooled it to 1400 K in 9 ps and then to 100 K, and relaxed it. r²SCAN at 500 eV (PAW, Γ point, dipole correction) then relaxed it for up to 12 steps, towards 0.12 eV/Å. Atoms tagged 0 stayed where the potentials put them, and those tagged 2 moved as one body. The undoped stacks' and crystalline oxides' values were calculated beforehand in the DFT code, with the same PAW files. A threshold shift is the vacuum step of a blank, which is the same stack with a layer of HfO₂, less this stack's. In trials with P alone, no chain of bonds joined the silica to the hafnia in 3 of 16 cells. The shift of such a cell is that of two separate faces with the oxide between them, and not of a bonded gate stack.", "check_against_measurements": "This method missed its check: for six elements, differences between mean shifts were 0.32 V off, where 0.25 was allowed and predicting no change gives 0.44. That supports a large change's direction, and not its size. The other quantities are unchecked. No measured shift was compared for Li. No measured shift was compared for P.", "limits": "There is no silicon channel, gate metal or fixed charge, and the layer was put at the interface by hand. The potentials have no explicit long-range electrostatics. PET-MAD's energies favour large dipoles more than r²SCAN's do, so it probably exaggerates differences between layers. The slab's free faces can set its gap. The melt's height is fixed by an assumed volume for each oxide, which the added thickness mostly repeats.", "note": "This is one small glass. Its step scatters from glass to glass by 0.6 to 1.2 V, depending on the layer, so only the mean of many is a prediction. A state's shares are as the DFT code divides it among the atoms, and another division would give other shares.", "zero_of_the_shifts": "The blank only adds HfO₂ to HfO₂, which should shift nothing, yet its vacuum step lies 0.26 ± 0.05 V from that of the stack with no layer, for an unknown cause. So the zero of these shifts is unsure by about that much, and those from the blank were mostly more negative than the measured ones.", "threshold_shift_of_all_cells_V": {"mean": -0.717, "standard_error": 0.1, "cells": 127, "mean_from_the_stack_with_no_layer": -0.445}, "r2SCAN": {"vacuum_step_hafnia_less_silica_eV": 0.166, "slab_gap_eV": 3.661, "highest_filled_state_shares": {"O": 0.95, "Si": 0.0, "Hf": 0.05, "P": 0.0, "Li": 0.0}, "lowest_empty_state_shares": {"O": 0.54, "Si": 0.14, "Hf": 0.3, "P": 0.0, "Li": 0.01}, "threshold_shift_V": -1.142, "largest_force_left_eV_per_angstrom": 0.075, "dopants": {"Li": {"effective_coordination_number": 3.19, "oxygen_bond_angstrom": 2.001, "share_of_its_oxygens_on_Si": 0.08, "share_of_its_oxygens_on_Hf": 0.85}, "P": {"effective_coordination_number": 3.95, "oxygen_bond_angstrom": 1.539, "share_of_its_oxygens_on_Si": 0.06, "share_of_its_oxygens_on_Hf": 0.81}}, "Si_O_Si_bridges": 44, "oxygens_on_one_Si": 8, "O_O_bonds": 0}, "structure_from_the_learned_potentials": {"cell_angstrom": [10.5, 10.5, 29.0], "elements": "O O O O O O Si O Si Si Si O O O O O Si Si Si O O O O O O Si Si Si O O O Si O O O O Si O O O O Si O O O O Si Si O O Si Si O O Si O O O O O Si Si Si Si O O O Si O O O Si O O Hf O O Hf O Hf O O O Hf O Hf O O O O Hf O Hf Hf Hf Hf O O O O O O Hf O O O Hf O Hf O O O O Hf O O Hf Hf O O O Hf O O Hf O Hf O O O Hf Hf O O O Hf Hf O O O O Hf O O O P O Li O O O O P Li O P P O Li Li O O O O", "tags": "10111001101101000101001001100010000101111001000010001111001111100101010121112212222122111221211121121122211112112222121221122112211122122111222111111111111111111111", "positions_angstrom": [[7.563, 2.518, 9.896], [5.072, 6.774, 6.495], [5.815, 5.785, 9.736], [8.01, 4.393, 11.696], [1.181, 8.121, 12.018], [7.881, 7.636, 6.158], [1.552, 8.604, 6.5], [5.968, 8.318, 10.729], [4.226, 5.523, 9.785], [4.148, 9.952, 6.333], [8.49, 0.176, 11.575], [3.851, 4.374, 10.932], [2.979, 3.093, 6.402], [3.833, 1.639, 13.0], [3.766, 5.393, 8.225], [9.77, 1.144, 8.589], [4.413, 2.364, 6.634], [6.014, 9.051, 12.134], [8.202, 1.289, 8.993], [6.4, 2.656, 12.536], [1.189, 4.68, 7.984], [5.832, 3.13, 6.326], [1.978, 10.495, 12.205], [2.469, 7.542, 7.365], [9.342, 5.638, 5.436], [0.818, 6.642, 11.539], [3.529, 0.435, 11.978], [9.357, 4.074, 5.883], [6.7, 7.83, 8.349], [0.802, 9.751, 7.364], [1.012, 6.608, 9.928], [0.252, 5.694, 8.845], [4.373, 0.968, 5.785], [9.897, 6.681, 7.844], [2.63, 5.498, 5.902], [8.051, 6.785, 10.383], [3.447, 0.871, 8.787], [8.76, 1.73, 11.96], [0.752, 9.834, 9.933], [6.503, 2.369, 16.614], [9.832, 6.194, 12.003], [7.42, 2.819, 6.605], [1.883, 1.278, 8.603], [3.825, 4.863, 20.228], [0.444, 3.66, 5.795], [4.423, 2.023, 8.222], [1.805, 4.212, 6.527], [0.62, 0.262, 8.603], [7.149, 10.183, 12.304], [3.784, 10.035, 7.925], [9.432, 7.019, 6.304], [6.34, 7.835, 6.772], [4.549, 9.706, 12.5], [9.714, 4.808, 9.735], [6.619, 7.183, 9.792], [6.92, 3.406, 19.115], [8.34, 2.939, 5.197], [7.462, 1.465, 7.539], [3.606, 6.699, 10.796], [3.771, 0.65, 10.384], [5.99, 2.42, 18.162], [8.853, 5.494, 10.912], [3.329, 5.571, 11.989], [3.541, 6.37, 6.95], [8.438, 3.956, 7.281], [8.081, 10.497, 9.987], [2.795, 9.296, 5.627], [7.631, 2.83, 11.516], [5.598, 9.187, 6.208], [9.792, 9.858, 12.05], [0.24, 7.899, 5.761], [0.806, 9.614, 11.523], [7.784, 3.052, 21.784], [1.115, 9.177, 16.52], [10.431, 8.762, 18.38], [9.124, 3.443, 18.029], [7.783, 10.053, 21.785], [3.945, 1.298, 22.282], [0.307, 1.968, 16.649], [1.28, 6.548, 23.377], [7.827, 1.3, 23.742], [10.312, 6.55, 21.983], [10.311, 3.049, 21.985], [2.987, 3.168, 19.588], [2.574, 4.798, 23.753], [1.28, 3.048, 23.377], [9.184, 8.578, 19.975], [6.299, 8.078, 13.394], [8.938, 1.174, 20.151], [7.827, 4.8, 23.74], [6.534, 3.047, 23.371], [0.855, 10.485, 19.031], [9.197, 4.799, 22.269], [7.664, 10.002, 19.675], [5.318, 2.279, 14.125], [2.736, 9.872, 19.658], [0.134, 1.298, 23.798], [10.061, 5.661, 16.945], [5.832, 0.467, 14.9], [5.388, 1.297, 23.803], [3.346, 9.463, 17.673], [3.861, 8.31, 20.159], [1.28, 10.047, 23.378], [0.133, 4.799, 23.799], [2.534, 6.551, 21.796], [2.16, 4.929, 18.331], [6.44, 7.138, 17.405], [4.794, 6.366, 18.127], [10.113, 1.548, 18.638], [10.31, 10.048, 21.986], [5.151, 7.077, 15.67], [8.851, 10.449, 17.873], [5.058, 10.048, 21.99], [6.534, 6.547, 23.371], [2.575, 1.301, 23.754], [5.387, 8.297, 23.802], [3.768, 5.53, 15.402], [9.197, 1.298, 22.27], [7.767, 6.358, 15.844], [2.532, 3.052, 21.794], [7.785, 6.552, 21.784], [3.171, 6.516, 19.231], [1.957, 4.693, 15.573], [2.575, 8.3, 23.751], [3.946, 8.298, 22.28], [9.221, 7.924, 16.972], [0.795, 4.116, 17.076], [5.387, 4.798, 23.802], [7.826, 8.299, 23.739], [6.792, 8.354, 18.977], [5.246, 8.919, 14.907], [7.301, 0.517, 16.488], [0.133, 8.297, 23.799], [5.058, 3.048, 21.99], [4.468, 2.843, 18.28], [6.534, 10.047, 23.372], [9.198, 8.298, 22.269], [8.965, 4.752, 20.113], [3.494, 1.195, 20.096], [1.164, 2.764, 18.861], [5.059, 6.547, 21.988], [3.945, 4.798, 22.281], [2.532, 10.054, 21.795], [2.686, 7.188, 16.662], [6.567, 9.079, 16.398], [2.576, 8.707, 16.563], [6.431, 0.836, 18.525], [1.362, 10.164, 14.695], [0.5, 1.196, 14.265], [3.933, 5.846, 13.432], [8.748, 1.296, 15.349], [1.718, 5.503, 12.263], [9.274, 6.664, 16.072], [0.429, 5.055, 14.21], [10.05, 3.501, 14.973], [10.148, 1.993, 15.188], [8.175, 4.323, 18.907], [1.519, 7.907, 19.122], [7.903, 6.873, 19.945], [7.946, 6.94, 13.959], [3.213, 9.181, 15.196], [4.719, 3.844, 15.131], [7.605, 5.633, 18.332], [9.887, 6.79, 14.698]]}, "structure_after_r2SCAN": {"cell_angstrom": [10.5, 10.5, 29.0], "elements": "O O O O O O Si O Si Si Si O O O O O Si Si Si O O O O O O Si Si Si O O O Si O O O O Si O O O O Si O O O O Si Si O O Si Si O O Si O O O O O Si Si Si Si O O O Si O O O Si O O Hf O O Hf O Hf O O O Hf O Hf O O O O Hf O Hf Hf Hf Hf O O O O O O Hf O O O Hf O Hf O O O O Hf O O Hf Hf O O O Hf O O Hf O Hf O O O Hf Hf O O O Hf Hf O O O O Hf O O O P O Li O O O O P Li O P P O Li Li O O O O", "tags": "10111001101101000101001001100010000101111001000010001111001111100101010121112212222122111221211121121122211112112222121221122112211122122111222111111111111111111111", "positions_angstrom": [[7.568, 2.494, 9.929], [5.072, 6.774, 6.495], [5.804, 5.689, 9.684], [8.094, 4.306, 11.734], [1.232, 8.066, 11.998], [7.881, 7.636, 6.158], [1.552, 8.604, 6.5], [5.904, 8.236, 10.633], [4.216, 5.424, 9.794], [4.148, 9.952, 6.333], [8.455, 0.048, 11.526], [3.793, 4.195, 10.82], [2.979, 3.093, 6.402], [3.902, 1.487, 13.005], [3.766, 5.393, 8.225], [9.77, 1.144, 8.589], [4.413, 2.364, 6.634], [5.959, 8.907, 12.065], [8.202, 1.289, 8.993], [6.453, 2.573, 12.628], [1.189, 4.68, 7.984], [5.832, 3.13, 6.326], [1.97, 10.448, 12.129], [2.469, 7.542, 7.365], [9.342, 5.638, 5.436], [0.851, 6.591, 11.51], [3.535, 0.344, 11.95], [9.357, 4.074, 5.883], [6.7, 7.83, 8.349], [0.802, 9.751, 7.364], [1.053, 6.598, 9.893], [0.252, 5.694, 8.845], [4.373, 0.968, 5.785], [9.897, 6.681, 7.844], [2.63, 5.498, 5.902], [8.002, 6.683, 10.364], [3.447, 0.871, 8.787], [8.749, 1.591, 11.946], [0.763, 9.793, 9.892], [6.348, 1.867, 16.352], [9.84, 6.217, 11.913], [7.42, 2.819, 6.605], [1.883, 1.278, 8.603], [3.662, 4.206, 19.942], [0.444, 3.66, 5.795], [4.423, 2.023, 8.222], [1.805, 4.212, 6.527], [0.62, 0.262, 8.603], [7.123, 10.008, 12.244], [3.784, 10.035, 7.925], [9.432, 7.019, 6.304], [6.34, 7.835, 6.772], [4.481, 9.535, 12.393], [9.727, 4.777, 9.709], [6.59, 7.094, 9.752], [6.656, 2.824, 18.888], [8.34, 2.939, 5.197], [7.462, 1.465, 7.539], [3.644, 6.532, 10.894], [3.793, 0.631, 10.364], [5.779, 1.847, 17.893], [8.863, 5.436, 10.9], [3.294, 5.306, 11.992], [3.541, 6.37, 6.95], [8.438, 3.956, 7.281], [8.045, 10.462, 9.929], [2.795, 9.296, 5.627], [7.648, 2.746, 11.572], [5.598, 9.187, 6.208], [9.754, 9.696, 11.935], [0.24, 7.899, 5.761], [0.803, 9.544, 11.48], [7.601, 2.404, 21.507], [0.875, 8.794, 16.272], [10.244, 8.188, 18.12], [8.852, 2.823, 17.771], [7.6, 9.405, 21.508], [3.762, 0.65, 22.004], [0.114, 1.42, 16.414], [1.097, 5.899, 23.099], [7.644, 0.652, 23.464], [10.129, 5.901, 21.705], [10.128, 2.401, 21.707], [2.789, 2.517, 19.337], [2.391, 4.15, 23.475], [1.097, 2.399, 23.1], [8.974, 7.964, 19.686], [6.191, 7.828, 13.243], [8.735, 0.549, 19.887], [7.644, 4.152, 23.462], [6.351, 2.399, 23.094], [0.668, 9.903, 18.814], [9.014, 4.15, 21.992], [7.472, 9.38, 19.42], [5.386, 2.014, 14.221], [2.542, 9.254, 19.398], [-0.049, 0.65, 23.52], [9.798, 5.1, 16.778], [5.689, 0.025, 14.75], [5.205, 0.649, 23.525], [3.143, 8.908, 17.399], [3.682, 7.675, 19.87], [1.097, 9.399, 23.1], [-0.05, 4.151, 23.521], [2.351, 5.903, 21.518], [1.913, 4.41, 18.099], [6.177, 6.582, 17.15], [4.41, 5.695, 17.648], [9.924, 0.964, 18.401], [10.127, 9.4, 21.708], [4.934, 6.71, 15.448], [8.688, 9.855, 17.626], [4.875, 9.4, 21.712], [6.351, 5.899, 23.093], [2.392, 0.653, 23.476], [5.204, 7.649, 23.525], [3.562, 5.096, 15.498], [9.014, 0.65, 21.992], [7.514, 5.806, 15.641], [2.349, 2.404, 21.517], [7.602, 5.904, 21.507], [2.939, 5.881, 19.069], [1.757, 4.164, 15.401], [2.392, 7.652, 23.474], [3.764, 7.65, 22.002], [9.001, 7.372, 16.725], [0.562, 3.565, 16.844], [5.204, 4.15, 23.525], [7.643, 7.651, 23.462], [6.525, 7.738, 18.75], [5.023, 8.544, 14.732], [7.16, -0.045, 16.265], [-0.05, 7.649, 23.522], [4.875, 2.4, 21.712], [4.234, 2.197, 17.98], [6.351, 9.399, 23.094], [9.015, 7.65, 21.992], [8.738, 4.151, 19.832], [3.326, 0.561, 19.824], [0.955, 2.208, 18.626], [4.876, 5.899, 21.71], [3.762, 4.149, 22.004], [2.349, 9.406, 21.518], [2.331, 6.763, 16.22], [6.406, 8.567, 16.199], [2.318, 8.278, 16.251], [6.264, 0.274, 18.227], [1.278, 9.85, 14.522], [0.326, 0.79, 14.01], [3.854, 5.361, 13.456], [8.566, 0.787, 15.084], [1.667, 5.364, 12.179], [9.032, 6.086, 15.873], [0.316, 4.596, 14.059], [9.827, 3.027, 14.814], [9.948, 1.512, 14.966], [7.92, 3.723, 18.648], [1.326, 7.311, 18.857], [7.671, 6.237, 19.678], [7.611, 6.449, 13.799], [2.969, 8.841, 14.93], [4.607, 3.468, 15.218], [7.315, 5.028, 18.082], [9.645, 6.18, 14.506]]}, "run_times": ["melt and quench of 2 cells with the learned potential PET-MAD, 64 runs (164 atoms): 2,331 to 5,961 s each on 4 vCPUs (AMD EPYC, Intel Xeon).", "r²SCAN relaxation, 128 runs (164 atoms): 110 to 1,378 s each on 16 vCPUs (AMD EPYC, Intel Xeon).", "HSE06 single point, 4 runs (164 atoms): 411 to 694 s each on 16 vCPUs (AMD EPYC, Intel Xeon)."]}